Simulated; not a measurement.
{"formula": "LaYRhZn", "space_group": "F-43m", "property": "plasma frequency and Fermi velocity", "method": {"name": "r²SCAN", "program": "The DFT code and BoltzTraP2 26.3.1", "known_error": "In our tests on 28 metals, its plasma frequencies missed the measured ones by 13% in the median and were mostly too high, most of all in the magnets Fe and FeSn, at 1.7 and 2.6 times the measured."}, "notes": ["BoltzTraP2 interpolated the bands from 195 irreducible k-points. The sums over the Fermi surface are at 300 K, without spin–orbit coupling. The plasma frequency is Drude's, unscreened. All electrons are taken to have one mean free path λ, which isn't calculated. Correlations that make electrons heavier are left out."], "structure": {"cell": {"a": 7.151}, "sites": [["La", "4a", 0, 0, 0], ["Y", "4b", 0.5, 0.5, 0.5], ["Rh", "4c", 0.25, 0.25, 0.25], ["Zn", "4d", 0.75, 0.75, 0.75]], "relaxed_in": "r²SCAN", "starting_structure": "a calculated one from the Alexandria database"}, "values": {"plasma_frequency_eV": 4.74, "rms_fermi_velocity_1e5_m_per_s": 5.89, "resistivity_times_mean_free_path_1e-16_ohm_m2": 12.9}, "ground_state": {"method": "r²SCAN", "program": "dft", "energy_above_hull_meV_per_atom": 99, "magnetic_order": "none"}, "notes_on_the_results": {"notes": ["On their own k-mesh, these sums have 0.57 states per eV and atom at the Fermi level."]}, "run_times": {"this_property": ["r²SCAN single point with band energies, 5 runs (4 atoms, 8×8×8 k-mesh): from 8 s (bands at 35 k-points) to 16 s (bands at 320 k-points) on 4 vCPUs, summing to 59 s.", "BoltzTraP2, band interpolation and Boltzmann transport, 3 runs (4 atoms, 3 bands): from 7 s (84 irreducible k-points) to 8 s (195 irreducible k-points) on 4 vCPUs (AMD EPYC), summing to 23 s.", "Together these used 5.5 vCPU-minutes."]}}